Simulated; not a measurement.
{"formula": "SrNiCu2Ga4", "space_group": "R-3m", "property": "optical response and colour of a metal", "method": {"name": "r²SCAN", "program": "dft", "known_error": "In our tests on 21 metals, its reflectance near 633 nm missed the measured one by 4 percentage points in the median, but by 19 to 28 in copper, TiN and AuAl₂, and in an earlier test by 38 in VN."}, "notes": ["The spectrum is that of independent particles, without local fields or spin–orbit coupling. The free electrons' damping isn't calculated, but taken as 0.1 eV. The transitions between bands are smeared by 0.1 eV, and their lifetimes, which would smooth peaks and dips, are left out.", "A reflectance is a flat surface's at normal incidence, and the colour is that of its mirror reflection in daylight. They and ε are means over polarisations. The film is free-standing and has that mean ε, and the sunlight is AM1.5G. The sphere is far smaller than the wavelength, and a value for a range is a mean over photon energy. The dip is the lowest clear local minimum from 390 to 750 nm, and its place is only rough.", "r²SCAN puts the filled d bands of Cu too high, so any transitions from them begin too low, in a true metal by some tenths of an eV.", "The lowest plasmon is taken as the first energy at which ε₁ rises through zero with an ε₂ under 2, or under 5 if that zero is sharp. The strongest peak of energy loss can lie far higher. Over 8 eV ε₁ often grazes zero, so the plasmon can be many eV wide, and another zero could have counted. Its energy hasn't been tested against measurement."], "structure": {"cell": {"a": 4.114, "c": 28.083}, "sites": [["Sr", "3a", 0, 0, 0], ["Ni", "3b", 0, 0, 0.5], ["Cu", "6c", 0, 0, 0.2267], ["Ga", "6c", 0, 0, 0.1335], ["Ga", "6c", 0, 0, 0.4102]], "relaxed_in": "r²SCAN", "starting_structure": "a calculated one from the Alexandria database"}, "values": {"unscreened_plasma_energy_of_free_electrons_eV": 5.45, "least_unscreened_plasma_energy_over_polarisations_eV": 1.81, "polarisation_of_plasmon_and_onset": "across c", "lowest_plasmon_eV": 13.36, "interband_onset_eV": null, "reflectance_percent": {"450 nm": 50, "550 nm": 47, "633 nm": 56, "650 nm": 58}, "permittivity_at_633_nm": {"ε1": -3.6, "ε2": 12}, "dip_in_reflectance": {"wavelength_nm": 520, "reflectance_percent": 45}, "interband_ε2": {"0.5 eV": 38, "0.75 eV": 28, "1 eV": 28, "1.25 eV": 20, "1.5 eV": 15, "2 eV": 11, "3 eV": 12, "5 eV": 8.3}, "plasmonic_quality_−ε1/ε2_at_633_nm": 0.31, "colour_CIELAB": {"L*": 75, "a*": 6, "b*": -1, "C*": 7}, "sunlight_absorbed_by_an_opaque_piece_percent": 38, "daylight_through_a_10_nm_film_percent": 36, "width_of_hyperbolic_range_eV": 0.41, "absorption_of_a_small_sphere_in_water_um2_per_um3": {"400 to 700 nm": 19, "700 to 1350 nm": 4.8}, "mean_interband_ε2_from_800_to_2500_nm": 25}, "ground_state": {"method": "r²SCAN", "program": "dft", "energy_above_hull_meV_per_atom": 91, "magnetic_order": "none"}, "notes_on_the_results": {"notes": ["The free electrons' plasma energy is 5.45 eV (6.6 across c and 1.8 along c). The plasmon is given for light polarised across c, where the crystal conducts best. With the transitions between bands, the lowest plasmon lies at 13.36 eV, where that polarisation's ε₁ rises through zero and ε₂, with the free electrons' part, is 0.49.", "Up to 8 eV, the mean ε₂ of the transitions between bands has a local peak of 15 at 2.7 eV. For light polarised across c, the ε₂ of the transitions between bands is already over 1 at 0.3 eV, the lowest energy that is looked at, so no onset is given. A clear window, in which it stays under 1 just above the plasmon, is looked for only where the plasmon lies under 5 eV.", "At 633 nm, by axis, ε is −7.1 + 10i across c and 3.5 + 14i along c. Depending on the polarisation, it reflects 61% across c and 45% along c, a contrast of 16 points.", "The absorption of a small sphere of it in water has no strong, clear peak between 0.5 and 5 eV, but rises to 67 μm² per μm³ by 5 eV. The sphere's plasmon needs ε₁ near −3.5 and a small ε₂.", "From 0.44 eV to 0.85 eV the crystal is hyperbolic: ε₁ is negative for one polarisation and positive for another, and in both larger in size than ε₂. The loss matters least at 0.69 eV, where ε is −89 + 46i across c and 32 + 18i along c. Its lower end is set by the positive ε₁, and just beyond it ε is 19 + 20i along c. Its upper end is set by the positive ε₁, and just beyond it ε is 34 + 35i along c."]}, "run_times": {"this_property": ["r²SCAN single point with independent-particle optics (8 atoms, 512 k-points, 112 bands, k·p interpolation between the k-points): 67 s on 4 vCPUs (AMD EPYC)."]}}